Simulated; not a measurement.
{"formula": "ScCu9Sn2", "space_group": "R-3m", "property": "electric field gradients and quadrupole couplings", "method": {"name": "r²SCAN", "program": "dft", "known_error": "In our tests on 74 crystals, 83 quadrupole couplings of various elements lay typically 10% from the measured ones, and within 25% four times in five, though small ones can be far off."}, "notes": ["The gradients are for atoms at rest. Vzz is the tensor's principal value of largest size. A coupling is the size of eQVzz/h, for the isotope's tabulated quadrupole moment Q (Stone, IAEA, INDC(NDS)-0833, 2021). A site's number counts its element's sites in the structure's order.", "Spin–orbit coupling is left out, which can move the gradients at and beside Sn. In our tests it moved some heavy elements' by next to nothing, and Bi's in Bi₂Se₃ by over half.", "The remaining notes are on the crystal's structure and ground state.", "r²SCAN puts grey tin, the reference for Sn, about 0.1 eV per atom too far below white tin, the metal (against the real difference in Mehl et al., arXiv:2010.07168). So a metal's formation energy can be about 0.1 eV too high for each Sn atom, as our fit to measured intermetallics also finds, with a wide scatter. That changes its energy above the hull only where elemental Sn is a competing phase."], "caution": "Some of these results are doubtful; see the notes after them.", "values": {"sites": {"Sc": {"Vzz_1e21_V_per_m2": 3.13, "asymmetry": 0.0, "isotope": "45Sc", "quadrupole_coupling_size_MHz": 16.6, "highest_NQR_line_MHz": 3.56}, "Cu1": {"Vzz_1e21_V_per_m2": -5.34, "asymmetry": 0.0, "Vzz_axis": "along c", "isotope": "63Cu", "quadrupole_coupling_size_MHz": 28.4, "highest_NQR_line_MHz": 14.2}, "Cu2": {"Vzz_1e21_V_per_m2": -4.21, "asymmetry": 0.0, "Vzz_axis": "along c", "isotope": "63Cu", "quadrupole_coupling_size_MHz": 22.4, "highest_NQR_line_MHz": 11.2}, "Cu3": {"Vzz_1e21_V_per_m2": -4.53, "asymmetry": 0.42, "Vzz_axis": "at 32° to its shortest bond (to Cu)", "isotope": "63Cu", "quadrupole_coupling_size_MHz": 24.1, "highest_NQR_line_MHz": 12.4}, "Sn": {"Vzz_1e21_V_per_m2": -1.69, "asymmetry": 0.0}}}, "structure": {"cell": {"a": 4.96, "c": 24.049}, "sites": [["Sc", "3a", 0, 0, 0], ["Cu", "3b", 0, 0, 0.5], ["Cu", "6c", 0, 0, 0.3337], ["Cu", "18h", 0.1653, 0.8347, 0.2504], ["Sn", "6c", 0, 0, 0.138]], "relaxed_in": "r²SCAN", "starting_structure": "a calculated one from the Alexandria database"}, "ground_state": {"method": "r²SCAN", "program": "dft", "energy_above_hull_meV_per_atom": 91, "magnetic_order": "none"}, "notes_on_the_results": {"notes": ["By Löwdin's projections, Cu1's d orbitals hold 9.79 electrons, and dxy + dx²−y² − (dxz + dyz)/2 − dz² is −0.02, with z along the axis of Vzz; Cu2's d orbitals hold 9.76 electrons, and dxy + dx²−y² − (dxz + dyz)/2 − dz² is 0.00, with z along the axis of Vzz; Cu3's d orbitals hold 9.77 electrons, and dxy + dx²−y² − (dxz + dyz)/2 − dz² is 0.00, with z along the axis of Vzz. These counts move charge from anions to cations, so they compare only between sites with like neighbours, and to about 0.03 electron. A positive imbalance makes Vzz more positive, but uneven p orbitals, which aren't counted, often outweigh it.", "At Sc and Sn, a coarser mesh of k-points may change the gradient by up to a quarter, or by 0.04 × 10²¹ V/m² where it is small."]}, "run_times": {"this_property": ["r²SCAN single point with electric field gradients (12 atoms, 1,323 k-points): 27 s on 16 vCPUs (Intel Xeon).", "r²SCAN single point with electric field gradients (12 atoms, 500 k-points): 46 s on 4 vCPUs (Intel Xeon).", "r²SCAN single point (12 atoms, 500 k-points): 70 s on 4 vCPUs (Intel Xeon).", "Together these used 15 vCPU-minutes."]}}